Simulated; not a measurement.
{"formula": "Cr5Ga", "space_group": "Cmmm", "property": "electric field gradients and quadrupole couplings", "method": {"name": "r²SCAN", "program": "dft", "known_error": "In our tests on 74 crystals, none a known magnet or with a U, 83 quadrupole couplings lay typically 10% from the measured ones, but small ones can be far off, and in four salts with nearly degenerate d orbitals Fe's Mössbauer splittings were mostly 1.6 to 3 times too large."}, "notes": ["The gradients are for atoms at rest. Vzz is the tensor's principal value of largest size. A coupling is the size of eQVzz/h, for the isotope's tabulated quadrupole moment Q (Stone, IAEA, INDC(NDS)-0833, 2021). A site's number counts its element's sites in the structure's order.", "The gradients are those of the magnetic state, whose order, uneven filling of the orbitals or slight distortion can give a site a gradient or an asymmetry that the structure's symmetry forbids. Where it makes a site's atoms differ, the largest is given. An NQR line leaves out the hyperfine field of that order, which would split it.", "The remaining notes are on the crystal's structure and ground state.", "r²SCAN puts the magnetic metals Cr, Fe and Co too low in energy beside many of their compounds, so one that has been made can seem unstable, most of all where that element is among its competing phases.", "r²SCAN can give a metal moments that are too large, or that the real one lacks, and can choose the wrong order.", "r²SCAN's large moments on Cr made several metals' volumes over 5% too large in our tests."], "caution": "Some of these results are doubtful; see the notes after them.", "values": {"sites": {"Cr1": {"Vzz_1e21_V_per_m2": -1.28, "asymmetry": 0.81, "isotope": "53Cr", "quadrupole_coupling_size_MHz": 4.63, "highest_NQR_line_MHz": 2.56}, "Cr2": {"Vzz_1e21_V_per_m2": -1.19, "asymmetry": 0.03, "isotope": "53Cr", "quadrupole_coupling_size_MHz": 4.3, "highest_NQR_line_MHz": 2.15}, "Cr3": {"Vzz_1e21_V_per_m2": -0.44, "asymmetry": 0.69, "isotope": "53Cr", "quadrupole_coupling_size_MHz": 1.6, "highest_NQR_line_MHz": 0.862}, "Ga": {"Vzz_1e21_V_per_m2": 2.27, "asymmetry": 0.55, "Vzz_axis": "along c", "isotope": "69Ga", "quadrupole_coupling_size_MHz": 9.4, "highest_NQR_line_MHz": 4.93}}}, "structure": {"cell": {"a": 4.219, "b": 12.648, "c": 2.997}, "sites": [["Cr", "2a", 0, 0, 0], ["Cr", "4i", 0, 0.3301, 0], ["Cr", "4j", 0, 0.1653, 0.5], ["Ga", "2c", 0.5, 0, 0.5]], "relaxed_in": "r²SCAN", "starting_structure": "a calculated one from the Alexandria database"}, "ground_state": {"method": "r²SCAN", "program": "dft", "energy_above_hull_meV_per_atom": 18, "magnetic_order": "ferrimagnetic"}, "notes_on_the_results": {"notes": ["By Löwdin's projections, Ga's p orbital along the axis of Vzz holds 0.79 electrons, and the two across it 0.96 each on average. These counts move charge from anions to cations, so they compare only between sites with like neighbours, and to about 0.03 electron. In our tests an imbalance of under 0.2 electron followed the gradient poorly.", "At Cr1, Cr2 and Cr3, a coarser mesh of k-points may change the gradient by up to a quarter, or by 0.04 × 10²¹ V/m² where it is small.", "Where the asymmetry is near 1, Vzz's sign and axis say little."]}, "run_times": {"this_property": ["r²SCAN single point with electric field gradients, 2 runs (6 atoms, spin-polarised): 33 s (2,304 k-points) and 56 s (5,100 k-points) on 16 vCPUs (AMD EPYC).", "r²SCAN single point (6 atoms, 1,080 k-points, spin-polarised): 81 s on 4 vCPUs (AMD EPYC).", "Together these used 29 vCPU-minutes."]}}